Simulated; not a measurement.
{"formula": "Rb2PO3F", "space_group": "Pnma", "property": "orbital make-up of the electronic states", "method": {"name": "r²SCAN, with Löwdin's projections of the states", "program": "our DFT code", "known_error": "In our tests on 61 crystals, our DFT code and VASP agreed within 0.05 eV on a centre and 1 point on a share nine times in ten, but another choice of orbitals often changes a share by 10 to 60% of itself, and typically moves a centre by 0.1 eV, or by 0.3 for an early metal's d and 0.7 for a metal's p."}, "notes": ["Our DFT code projects the states on free atoms' orbitals, made orthogonal by Löwdin's method, and our own script averages over energy, so counts and shares are approximate.", "A shell's centre is the mean energy of the middle 80% of its filled states, over all its element's atoms, and its marks are the means around their 10% and 90% points. Its count includes its share of the bonds, so a formally empty shell has one too.", "What a shell has below the lowest energy that is counted, as in the 2s bands of N, O and F, is left out, so its count can be short.", "Energies are from the valence-band top, and states are counted down to −12 eV, or −17 for Rb 4p. A shell may have gaps between its marks, so its centre is a mean and needn't be a level. Weight in a distant band can pull a mark far out, and the centre too.", "The shares of the highest filled and the lowest empty state are means over any states that are degenerate with them. Those within 0.3 eV can differ, since a flatter band nearby can outweigh that state.", "These states are calculated without spin–orbit coupling, which would split Rb 4p.", "The remaining notes are on the crystal's structure and ground state.", "The gap in r²SCAN is typically 20 to 30% too narrow, by our tests."], "caution": "Some of these results are doubtful; see the notes after them.", "values": {"filled_shells": {"Rb 4p": {"electrons_per_atom": 6.0, "centre_eV": -8.81, "lower_mark_eV": -9.2, "upper_mark_eV": -8.2}, "P 3p": {"electrons_per_atom": 1.1, "centre_eV": -4.46, "lower_mark_eV": -7.6, "upper_mark_eV": -2.2}, "O 2p": {"electrons_per_atom": 5.1, "centre_eV": -2.08, "lower_mark_eV": -5.0, "upper_mark_eV": -0.4}, "F 2p": {"electrons_per_atom": 5.6, "centre_eV": -5.31, "lower_mark_eV": -8.1, "upper_mark_eV": -2.9}}, "shares_within_0.3_eV_of_the_valence_band_top_percent": {"O 2p": 98, "the rest": 2}, "shares_within_0.3_eV_of_the_conduction_band_bottom_percent": {"O 2p": 1, "the rest": 98}, "shares_of_the_highest_filled_state_percent": {"O 2p": 99, "the rest": 1}, "shares_of_the_lowest_empty_state_percent": {"the rest": 99}}, "structure": {"cell": {"a": 7.898, "b": 6.116, "c": 10.511}, "sites": [["Rb", "4c", 0.0037, 0.25, 0.2158], ["Rb", "4c", 0.1713, 0.25, 0.5796], ["P", "4c", 0.2421, 0.25, 0.9158], ["O", "4c", 0.3068, 0.25, 0.0511], ["O", "8d", 0.2251, 0.5417, 0.343], ["F", "4c", 0.0346, 0.25, 0.933]], "relaxed_in": "r²SCAN", "starting_structure": "a measured one from the Crystallography Open Database"}, "ground_state": {"method": "r²SCAN", "program": "our DFT code", "energy_above_hull_meV_per_atom": 0, "magnetic_order": "none"}, "notes_on_the_results": {"notes": ["The highest energy at which Rb 4p holds most of the states is −8.28 eV, and the next band begins 0.20 eV above that.", "The rest of the states lies in shells that aren't named, such as most elements' outer s, or in no orbital, as between the atoms. At the conduction-band bottom it is so large that the named shells are a poor description. Most metals' empty p shells aren't projected on, so their neighbours' counts and shares take in part of that weight."]}, "run_times": {"this_property": ["Our DFT code, r²SCAN single point with density of states (28 atoms, 48 k-points, 378-point k-mesh for the density of states): 46 s on 16 vCPUs (AMD EPYC)."]}}